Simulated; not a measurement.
{"formula": "SnO", "space_group": "P4/nmm", "property": "relaxed structure and ground state", "method": {"name": "revPBE+D3", "program": "dft", "in_general": "The crystal is relaxed with density functional theory in a plane-wave PAW code, using revPBE+D3, with spin. That is revPBE, a GGA functional, with the D3(BJ) correction for dispersion forces. DFT starts from a learned potential's guess (PET-MAD or PET-OMat) where that lies near the starting structure, and from the starting structure too where the guess goes far. A few collinear magnetic orders are tried wherever a moment survives, and the relaxation keeps the starting symmetry unless such an order lowers it. All this is at 0 K, for perfectly ordered crystals, without zero-point energy, spin–orbit coupling or a Hubbard U."}, "structure": {"origin_choice": 2, "cell": {"a": 3.835, "c": 4.669}, "sites": [["Sn", "2c", 0.25, 0.25, 0.2489], ["O", "2a", 0.75, 0.25, 0]], "relaxed_in": "revPBE+D3", "starting_structure": "a measured one from the Crystallography Open Database", "before_relaxation": {"space_group": "P4/nmm", "origin_choice": 2, "cell": {"a": 3.799, "c": 4.841}, "sites": [["Sn", "2c", 0.25, 0.25, 0.2369], ["O", "2a", 0.75, 0.25, 0]]}}, "values": {"volume_Å3_per_atom": 17.17, "density_g_per_cm3": 6.52, "formation_energy_eV_per_atom": -1.246, "band_gap_eV": 0.0, "magnetic_order": "none"}, "measured": ["Measured at an unlisted temperature: a = 3.799 Å and c = 4.841 Å (Izumi, Journal of Solid State Chemistry, 1981; COD 1100021). The relaxed volume is 1.7% smaller. In the measured cell, the relaxed fractional coordinates put every atom within 0.06 Å of its measured place."], "notes_on_the_results": {"notes": ["Relaxed SnO: space group P4/nmm, 4 atoms in the primitive cell, 17.17 Å³ per atom, 6.52 g/cm³", "Neighbours: Sn has 4 O at 2.24 Å [SnO₄, all to one side, with angles of 74 and 118°]. O has 4 Sn at 2.24 Å. The shortest Sn–Sn distance is 3.57 Å.", "The strongest bonds, judged by their lengths, form layers, and the shortest contact between those is Sn–Sn at 3.58 Å.", "Formation energy: −1.246 eV per atom, from white Sn (space group I4_1/amd; revPBE+D3 puts this form 96 meV per atom lower than grey Sn) and O₂ molecules.", "Magnetism: no moments survive from a start with parallel spins.", "Band gap (revPBE+D3): none, as the valence and conduction bands overlap, by at least 0.16 eV. The density of states at the Fermi level, averaged over about 0.1 eV, is 0.05 per eV per atom."]}, "run_times": {"this_calculation": ["revPBE+D3 single point, 3 runs (4 atoms): from 3 s (256 k-points, spin-polarised, light settings) to 4 s (108 k-points, spin-polarised) on 4 vCPUs (AMD EPYC), summing to 10 s.", "revPBE+D3 relaxation, 3 runs (4 atoms): from 7 s (256 k-points, 8 steps) to 15 s (2,880 k-points, 6 steps) on 4 vCPUs (AMD EPYC), summing to 30 s.", "revPBE+D3 single point with band energies, 3 runs (4 atoms, 600 k-points): from 4 s (bands at 16 k-points) to 13 s (bands at 898 k-points) on 4 vCPUs (AMD EPYC), summing to 22 s.", "s-dftd3, D3 dispersion energies at several volumes (4 atoms): 2 s on 4 vCPUs (AMD EPYC).", "Together these used 4.3 vCPU-minutes."]}}